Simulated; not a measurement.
{"formula": "Ba2NbVO6", "space_group": "I4/mmm", "property": "dielectric response", "method": {"name": "r²SCAN+U (U = 1 eV on V) finite displacements for the vibrations and the Born charges, by forces and Berry phases, and HSE06 perturbation theory for the electronic permittivity, at 0 K, in its magnetic order", "program": "dft", "known_error": "In our tests of this method on magnetic insulators in which HSE06 gave a value, most of them with a U, the electronic permittivity was typically 5% from the measured one (12 crystals, whose mean errors reached 10%), and the static one typically 7% (15, many measured at room temperature, whose mean errors reached 21%)."}, "notes": ["Perturbation theory here doesn't take r²SCAN with spin, so the electronic permittivity is HSE06's, on the same structure.", "The indices and the reflectance, at normal incidence, hold well below the gap and above the vibrations, and the polarisability is by Clausius and Mossotti's relation. A single permittivity is a mean over directions, and the single index and the reflectance follow from the mean electronic permittivity. The principal indices are listed lowest first, and the birefringence is their spread.", "Tensors have x along a and y in the plane of a and b, and a Born tensor is that of the atom at its site's listed position, with a row for each direction of the field. An element's sites are numbered in the structure's order.", "The listed frequencies are harmonic, at Γ and transverse, with each degenerate set given once. Stability away from Γ wasn't calculated.", "The remaining notes are on the crystal's structure and ground state.", "In our tests on oxides, the gap in r²SCAN with a U missed measured ones by 0.5 eV on average, and was about as often too wide as too narrow.", "r²SCAN+U can choose the wrong magnetic order, or give one to a crystal that really has none."], "caution": "Some of these results are doubtful; see the notes after them.", "structure": {"cell": {"a": 5.687, "c": 8.216}, "sites": [["Ba", "4d", 0, 0.5, 0.25], ["Nb", "2a", 0, 0, 0], ["V", "2b", 0, 0, 0.5], ["O", "4e", 0, 0, 0.2429], ["O", "8h", 0.2498, 0.2498, 0]], "relaxed_in": "r²SCAN+U (U = 1 eV on V)", "starting_structure": "a calculated one from the Materials Project"}, "values": {"static_permittivity": 34.5, "electronic_permittivity": 5.08, "ionic_permittivity": 29.4, "refractive_index": 2.25, "principal_refractive_indices": [2.228, 2.266, 2.266], "birefringence": 0.039, "reflectance_below_the_gap": 0.148, "electronic_polarisability_Å3_per_formula_unit": 18.3, "static_permittivity_tensor": [[41.7, 0, 0], [0, 41.7, 0], [0, 0, 20.0]], "electronic_permittivity_tensor": [[5.14, 0, 0], [0, 5.14, 0], [0, 0, 4.96]], "born_charges_e": [{"site": "Ba", "mean": 2.79, "tensor": [[2.79, 0, 0], [0, 2.79, 0], [0, 0, 2.78]]}, {"site": "Nb", "mean": 7.57, "tensor": [[7.74, 0, 0], [0, 7.74, 0], [0, 0, 7.23]]}, {"site": "V", "mean": 4.35, "tensor": [[4.94, 0, 0], [0, 4.94, 0], [0, 0, 3.17]]}, {"site": "O1", "mean": -2.76, "tensor": [[-1.93, 0, 0], [0, -1.93, 0], [0, 0, -4.44]]}, {"site": "O2", "mean": -2.99, "tensor": [[-3.6, -1.56, 0], [-1.56, -3.6, 0], [0, 0, -1.77]]}], "infrared_active_frequencies_cm-1": [152, 158, 216, 305, 317, 336, 345, 497, 503], "permittivity_that_each_adds": [3.19, 1.41, 17.8, 2.42, 0.44, 2.66, 0.0, 0.98, 0.51], "other_optical_frequencies_cm-1": [125, 126, 157, 167, 311, 412, 424, 481, 547, 759], "highest_polar_longitudinal_frequency_cm-1": 713}, "ground_state": {"method": "r²SCAN+U", "program": "dft", "energy_above_hull_meV_per_atom": 0, "magnetic_order": "antiferromagnetic"}, "notes_on_the_results": {"notes": ["Of the 29.4 that the ions add to the mean permittivity, 17.8 comes from the vibration at 216 cm⁻¹ (kinetic energy 66% O, 20% V and 15% Nb), 3.19 from that at 152 cm⁻¹ (46% Ba, 24% O, 19% Nb and 11% V) and 2.66 from that at 336 cm⁻¹ (54% O and 44% Nb). The polar vibrations' mean frequency, weighted by what each adds and taken over inverse squares, is 215 cm⁻¹.", "The lowest optical vibration's kinetic energy is 100% Ba, and the highest one's 100% O.", "Where the gap without exact exchange is narrow or closed, as it is here, HSE06's electronic permittivity can be far off.", "The structure's symmetry forbids piezoelectricity.", "For comparison, the crystal was relaxed again and calculated wholly in PBEsol, with a U of 2.4 eV on V. Its volume there is 2.0% smaller. Its gap on the k-mesh is then 0.39 eV. That gives a mean electronic permittivity of 6.51 and a static one of 32.6, with the lowest vibration at 122 cm⁻¹. That relaxation, and any run in PBEsol with phonons or Berry phases, count in this record's times, but not in its values.", "The remaining notes are on the crystal's structure and ground state.", "The lowest calculated mixture of competing phases rests on the fitted energy of V, with which that metal's compounds are usually off by 0.1 eV for each of its atoms, and seldom by over 0.3. Alloys and other metal-rich compounds of V are left out in r²SCAN+U, and one of them might lower the mixture."]}, "run_times": {"this_property": ["r²SCAN+U finite-difference Γ-point phonons with their ground state (20 atoms, 150 k-points, spin-polarised): 5.8 min on 16 vCPUs (AMD EPYC).", "r²SCAN+U single point with Berry-phase polarisation, 13 runs (20 atoms, 245 k-points, spin-polarised): 10 s to 1.9 min each on 16 vCPUs (AMD EPYC), summing to 8.1 min.", "HSE06 single point (20 atoms, 36 k-points, spin-polarised): 3.6 min on 16 vCPUs (AMD EPYC).", "HSE06 DFPT permittivity and Born charges with their ground state (20 atoms, 36 k-points, further k-points of its own for the field's response, spin-polarised): 3.4 min on 32 vCPUs (AMD EPYC).", "PBEsol+U single point, 6 runs (20 atoms, spin-polarised): from 7 s (36 k-points, light settings) to 26 s (256 k-points) on 4 vCPUs (AMD EPYC), summing to 83 s.", "PBEsol+U search for the lowest filling of the orbitals, 2 runs (20 atoms, spin-polarised, light settings): 5 s (18 k-points) and 35 s (8 k-points) on 4 vCPUs (AMD EPYC).", "PBEsol+U relaxation (20 atoms, 64 k-points, spin-polarised, 6 steps): 14 s on 16 vCPUs (AMD EPYC).", "PBEsol+U single point with band energies, 2 runs (20 atoms, 150 k-points, spin-polarised): 11 s (bands at 23 k-points) and 19 s (bands at 79 k-points) on 16 vCPUs (AMD EPYC).", "PBEsol+U single point with band energies (20 atoms, 150 k-points, bands at 13 k-points, spin-polarised): 20 s on 4 vCPUs (AMD EPYC).", "PBEsol+U DFPT Γ-point phonons, permittivity and Born charges with their ground state (20 atoms, 150 k-points, 600-point k-mesh for the field's response in a reduced basis, spin-polarised): 50 min on 16 vCPUs (AMD EPYC).", "Together these used 20 vCPU-hours."]}}